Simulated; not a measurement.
{"molecule": "Al(allyl)3", "what": "The cross section and rate for the ionisation of tris(allyl)aluminium by electrons, with its polarisability, in the gas", "formula": "C9H15Al", "ligands": {"allyl": "allyl"}, "about": "Each species is calculated as one molecule in vacuum, in its lowest form found. Molecules are chosen to fill series, and some have never been made.", "series": ["The ions of M(allyl)3, in the gas", "The ions of AlX3, in the gas", "The ions of Al(allyl)ₙ, in the gas", "The ions of Al(allyl)₃₋ₙMeₙ, in the gas"], "method": {"structure": "The lowest form found of the neutral, a singlet, from starts that the learned potential OrbMol-v2 proposed. It was relaxed in ωB97X-D3(BJ), in PySCF.", "cross_section": "The binary-encounter-Bethe (BEB) model of Kim and Rudd (Phys. Rev. A 50, 3954), a formula with no fitted constant, on the binding and kinetic energies of Hartree–Fock orbitals from PySCF 2.15.1. Those are in def2-TZVP. The level with the largest share (96%) of the orbital that ωB97X-D3(BJ)'s ion lacks is moved to ωB97M-V's vertical ionisation energy, as is any that lies above that, and the others keep Hartree–Fock's energies, which are often too deep. The rates depend strongly on those levels, so they're rougher than the peak. It's the total over all the ions that a collision gives, but leaves out excitation followed by autoionisation. Orbitals of like energies are listed together. Atoms beyond Ne have that basis uncontracted, and SBKJC core potentials, after Huo and Kim (Chem. Phys. Lett. 319, 576). Ionisation from those cores is left out.", "on_G₀W₀'s_levels": "The same sum, on ωB97X-D3(BJ)'s orbitals in that basis, with their binding energies from PySCF's G₀W₀ (density-fitted, by analytic continuation), and with no level moved. Each estimates a band of the photoelectron spectrum, without spin–orbit coupling, though beyond about 20 eV a real band often breaks up into satellites. Levels that DFT puts deeper than 40 eV only keep DFT's energies, and are marked so. A level's make-up is Löwdin's, in the free atoms' orbitals.", "dipole_and_polarisability": "ωB97M-V without its VV10 term, in PySCF, with all electrons in x2c-TZVPPall and diffuse functions. The polarisability is the electronic part alone, from the dipole in small static fields."}, "checks_against_measurements": ["On 13 measured peak cross sections of main-group molecules (etchants, CO2 and halides of Si, Ga, Ge and Sn), BEB on Hartree–Fock's levels is off by a mean of 1.54 Å² (20.6%), and it misses the limits that were set beforehand (20% in values, 50% in their differences, and 85% of those with the right sign). Its mean signed error is -9.8%, and its largest is 3.71 Å². Its differences between related molecules are 38% off, and 10 of the 11 that are clearly not zero have the right sign. On those 13, BEB on G₀W₀'s levels is off by 22.7%, and misses the limits too. On 7 more (alcohols, oxides of nitrogen and C2H2), which are too few to judge, the two are off by 12.5% and 20.6%, or 16.1% and 19.5% with a rough value for SiMe4.", "The rates, and the cross sections away from the peak, aren't checked.", "On 240 measured photoelectron bands up to 20 eV, of 50 small closed-shell molecules with no metal (matched in order), G₀W₀ is off by a mean of 0.24 eV (1.6%) and at most 1.0 eV, which passes the limit of 3% that was set beforehand. On 58 measured first bands of closed shells, many with heavy atoms, G₀W₀ is off by a mean of 0.15 eV (1.3%) and at most 0.5 eV, which passes the limit of 3% that was set beforehand. Radicals' aren't checked.", "On 16 measured polarisabilities (of hydrides, halides, three metallocenes and OsO4), ωB97M-V is off by a mean of 0.31 Å³ (3.6%), which passes the limit of 6% that was set beforehand, as do its trends. It had no case like this one, so this counts as unchecked."], "vertical_ionisation_energy_eV": {"ωB97M-V": 8.28, "PBE0-D3(BJ)": 7.81, "r²SCAN-D4": 7.58, "B2GP-PLYP-D3(BJ)": 8.08, "CCSD(T)": 8.35}, "Hartree–Fock_orbitals_[binding_eV,kinetic_eV,electrons]": [[8.6, 29.0, 2, "moved to the ionisation energy"], [9.1, 26.8, 2], [9.3, 27.0, 2], [11.9, 28.5, 4], [13.2, 29.8, 4], [14.0, 29.6, 4], [14.4, 27.6, 2], [14.6, 30.9, 2], [15.1, 22.6, 2], [15.7, 31.3, 4], [16.3, 30.9, 2], [17.1, 26.9, 4], [18.1, 26.8, 2], [20.3, 32.1, 4], [20.9, 32.1, 2], [24.7, 36.6, 4], [25.2, 37.2, 2], [28.6, 39.1, 4], [29.9, 37.8, 2], [305.4, 435.9, 18]], "BEB_cross_section_Å²": {"10 eV": 0.68, "12 eV": 1.86, "15 eV": 4.31, "20 eV": 9.68, "30 eV": 17.6, "50 eV": 24.0, "70 eV": 25.2, "100 eV": 24.3, "200 eV": 18.9, "500 eV": 10.9, "1000 eV": 6.59}, "its_peak": {"eV": 70, "Å²": 25.2}, "BEB_rate_coefficient_for_Maxwellian_electrons_m³_per_s": {"kT = 2 eV": {"value": 9.7e-16, "with_the_methods'_highest_and_lowest_ionisation_energies": [9.6e-16, 1.2e-15]}, "kT = 3 eV": {"value": 6.5e-15, "with_the_methods'_highest_and_lowest_ionisation_energies": [6.4e-15, 7.4e-15]}, "kT = 5 eV": {"value": 3.7e-14, "with_the_methods'_highest_and_lowest_ionisation_energies": [3.7e-14, 4e-14]}, "kT = 10 eV": {"value": 1.8e-13, "with_the_methods'_highest_and_lowest_ionisation_energies": [1.8e-13, 1.9e-13]}}, "on_G₀W₀'s_levels": {"G₀W₀_levels_[binding_eV,kinetic_eV,electrons,make-up]": [[8.5, 30.6, 2, "89% C 2p"], [8.8, 28.0, 2, "83% C 2p"], [9.2, 28.5, 2, "88% C 2p"], [11.2, 30.2, 4, "83% C 2p"], [12.4, 30.2, 4, "56% C 2p, 40% H 1s"], [13.0, 30.7, 4, "65% C 2p, 30% H 1s"], [13.4, 30.1, 4, "66% C 2p, 31% H 1s"], [14.0, 26.1, 2, "73% C 2p"], [14.4, 30.4, 4, "72% C 2p, 22% H 1s"], [14.9, 29.9, 2, "72% C 2p, 21% H 1s"], [15.7, 27.3, 4, "66% C 2p, 26% H 1s"], [16.5, 27.2, 2, "64% C 2p, 27% H 1s"], [18.3, 32.7, 4, "38% C 2p, 32% H 1s"], [18.7, 32.5, 2, "38% C 2p, 32% H 1s"], [21.6, 37.7, 6, "48% C 2s, 24% C 2p"], [24.5, 39.7, 4, "68% C 2s"], [25.6, 38.2, 2, "64% C 2s"], [279.4, 435.5, 18, "99% C 1s", "DFT's"]], "BEB_cross_section_Å²": {"10 eV": 0.676, "12 eV": 1.98, "15 eV": 5.11, "20 eV": 11.4, "30 eV": 20.3, "50 eV": 27.0, "70 eV": 28.1, "100 eV": 26.8, "200 eV": 20.8, "500 eV": 11.9, "1000 eV": 7.18}, "its_peak": {"eV": 68, "Å²": 28.1}, "BEB_rate_coefficient_for_Maxwellian_electrons_m³_per_s": {"kT = 2 eV": 1.1e-15, "kT = 3 eV": 7.4e-15, "kT = 5 eV": 4.3e-14, "kT = 10 eV": 2.1e-13}, "agreement": "Its first level, at 8.47 eV, is 2% above ωB97M-V's vertical ionisation energy. Its peak is 11% above that on Hartree–Fock's levels, and its rate at kT = 3 eV is 13% above theirs."}, "in_ωB97M-V": {"dipole_moment_D": 0.32, "mean_polarisability_Å³": 20.8}, "atoms_in_ωB97X-D3(BJ)_Å": "Al 0.000 0.000 0.000; C -0.657 -0.594 2.220; C -1.251 0.536 1.722; C -1.877 0.610 0.401; H -0.920 -1.587 1.832; H -0.052 -0.550 3.128; H -0.988 1.490 2.198; H -2.293 1.584 0.131; H -2.532 -0.236 0.150; C -1.255 -3.647 0.130; C -1.034 -2.631 -0.714; C 0.201 -1.797 -0.794; H -0.481 -3.988 0.828; H -2.210 -4.181 0.143; H -1.848 -2.344 -1.394; H 1.056 -2.301 -0.311; H 0.483 -1.626 -1.849; C 1.480 1.299 -0.086; C 1.069 2.643 0.421; C 1.324 3.149 1.634; H 2.331 0.900 0.493; H 1.808 1.364 -1.139; H 0.457 3.245 -0.266; H 0.950 4.132 1.933; H 1.929 2.599 2.366", "run_times": ["ωB97X-D3(BJ) relaxations of a neutral species, with its vibrations, and its single points in four functionals and with spin–orbit coupling, and its ions at that structure, its Hartree–Fock orbitals and its dipole in small fields, in PySCF (25 atoms): 1,717 s on 8 vCPUs (AMD EPYC).", "ωB97X-D3(BJ) single points of a neutral and its cation, with the neutral's Hartree–Fock orbitals and G0W0 levels, in PySCF (25 atoms): 314 s on 8 vCPUs (AMD EPYC)."]}